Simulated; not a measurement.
{"formula": "AlTaO4", "space_group": "Pnc2", "property": "lattice thermal conductivity", "of": {"temperature_K": 300}, "method": {"name": "the phonons' Boltzmann equation with three-phonon, four-phonon and isotope scattering, and wave-like tunnelling between branches, on forces from r²SCAN", "program": "The DFT code, phono3py 4.13 and FourPhonon 1.3, with our own scripts for the force constants", "known_error": "In our test of r²SCAN near 300 K on 44 crystals that are bonded in three dimensions, it lay typically 13% above single crystals' measured values and 50% above polycrystals', and one in ten was off by a factor of 2."}, "notes": ["The crystal is taken as perfectly ordered, and any mixing of its elements on one kind of site, as in a solid solution, would usually lower the conductivity, and greatly if their masses differ widely.", "The conductivity is a mean over directions, for the perfect lattice as it is at 0 K, whether or not that survives to this temperature.", "The force constants were fitted to the forces in 118 randomly displaced supercells, with Born charges found by perturbation theory with r²SCAN.", "The strongest bonds set the cubic forces' share, which says little of a loosely held atom.", "The carriers' medians are weighted by the heat that each mode carries, and that of the free path needn't be the product of the other two. These medians follow whichever modes still carry the heat, so more scattering can raise them.", "Branches are counted from the lowest at each wavevector.", "The phonons' mesh has 729 wavevectors, and a listed mode's share of the heat is that of all its equivalent wavevectors together. The modes nearest Γ also stand for the longer waves that the mesh misses, so their shares, and those of the lowest frequencies, depend on the mesh.", "Tunnelling between branches is in the conductivity, and is left out of the shares of the heat and of the medians.", "An element's sites are numbered in the order in which the structure lists them.", "Wavevectors q are in the reciprocal axes of the conventional cell.", "The values leave out spin–orbit coupling.", "The remaining notes are on the crystal's structure and ground state.", "In a wide-gap oxide of Ti, V, Nb, Ta, Mo or W, the gap in r²SCAN is typically 0 to 15% below the measured edge of absorption, by our tests."], "structure": {"cell": {"a": 4.836, "b": 4.583, "c": 5.467}, "sites": [["Al", "2a", 0, 0, 0], ["Ta", "2b", 0.5, 0, 0.3481], ["O", "4c", 0.1715, 0.2343, 0.271], ["O", "4c", 0.3202, 0.7166, 0.5442]], "relaxed_in": "r²SCAN", "starting_structure": "a calculated one from the Alexandria database"}, "values": {"conductivity_W_per_m_K": 7.8, "conductivity_by_axis_W_per_m_K": {"a": 8.9, "b": 8.4, "c": 6.1}, "isotopically_pure_conductivity_W_per_m_K": 7.8, "conductivity_in_100_nm_grains_W_per_m_K": 5.0, "conductivity_by_axis_within_one_100_nm_grain_W_per_m_K": {"a": 5.7, "b": 5.2, "c": 4.2}, "frequency_below_which_heat_is_carried_in_100_nm_grains_cm-1": {"50%": 97, "90%": 348}, "percent_of_heat_by_the_lowest_three_branches_in_100_nm_grains": 64, "lattice_thermal_diffusivity_mm2_per_s": 2.7, "isochoric_heat_capacity_MJ_per_m3_K": 2.88, "heat_carriers": {"median_free_path_nm": 42, "median_speed_km_per_s": 3.3, "median_lifetime_ps": 10, "percent_of_heat_capacity_that_carries_half_the_heat": 0.6}, "frequency_below_which_heat_is_carried_cm-1": {"50%": 72, "90%": 262}, "percent_of_heat_by_frequency_cm-1": {"0 to 50": 23, "50 to 100": 44, "100 to 150": 12, "150 to 200": 7, "200 to 250": 3, "250 to 300": 3, "300 to 350": 2, "350 to 400": 1, "over 400": 5}, "percent_of_heat_by_branch": {"1": 18, "2": 26, "3": 32, "4": 2, "5": 5, "6": 2, "7 to 36": 14}, "modes_that_carry_the_most_heat": [{"branch": 3, "at": "q = (0, 1/9, 0)", "equivalent_wavevectors": 2, "frequency_cm-1": 58, "speed_km_per_s": 6.9, "lifetime_ps": 50, "percent_of_heat": 6.2}, {"branch": 3, "at": "q = (1/9, 0, 0)", "equivalent_wavevectors": 2, "frequency_cm-1": 56, "speed_km_per_s": 6.9, "lifetime_ps": 43, "percent_of_heat": 5.0}, {"branch": 3, "at": "q = (0, 0, 1/9)", "equivalent_wavevectors": 2, "frequency_cm-1": 45, "speed_km_per_s": 6.3, "lifetime_ps": 37, "percent_of_heat": 3.0}, {"branch": 3, "at": "q = (1/9, 1/9, 0)", "equivalent_wavevectors": 4, "frequency_cm-1": 79, "speed_km_per_s": 6.4, "lifetime_ps": 17, "percent_of_heat": 2.9}, {"branch": 2, "at": "q = (1/9, 1/9, 0)", "equivalent_wavevectors": 4, "frequency_cm-1": 42, "speed_km_per_s": 3.5, "lifetime_ps": 57, "percent_of_heat": 2.9}, {"branch": 2, "at": "q = (1/9, 0, 1/9)", "equivalent_wavevectors": 4, "frequency_cm-1": 41, "speed_km_per_s": 3.9, "lifetime_ps": 46, "percent_of_heat": 2.7}, {"branch": 1, "at": "q = (0, 1/9, 1/9)", "equivalent_wavevectors": 4, "frequency_cm-1": 34, "speed_km_per_s": 3.1, "lifetime_ps": 62, "percent_of_heat": 2.4}, {"branch": 3, "at": "q = (1/9, 0, 1/9)", "equivalent_wavevectors": 4, "frequency_cm-1": 66, "speed_km_per_s": 6.1, "lifetime_ps": 16, "percent_of_heat": 2.3}], "heat_capacity_weighted_anharmonic_linewidth_percent_of_frequency": 2.0, "cubic_forces_at_classical_thermal_displacements_percent_of_harmonic": 12, "four_phonon_percent_of_heat_carrying_phonons_scattering": 3, "tunnelling_percent_of_conductivity": 6}, "measured": ["Measured on TaAlO4 (C2/m): thermal conductivity 3.9 W/(m K) (polycrystal, 94.5% dense, 298 K, laser flash with DSC heat capacity)."], "ground_state": {"method": "r²SCAN", "program": "dft", "energy_above_hull_meV_per_atom": 40, "magnetic_order": "none"}, "notes_on_the_results": {"notes": ["The conductivity would be 3% higher without four-phonon scattering, and unchanged in the relaxation-time approximation.", "Our own correction for the longest sound waves, which phono3py's mesh samples poorly, gives 16% of the conductivity.", "The grains' walls are taken to scatter every phonon. The conductivity in grains includes 0.46 W/(m K) of tunnelling, which was calculated again with the walls' scattering added to the modes' widths. The values by axis within one grain include tunnelling.", "Tunnelling isn't calculated again for the mean values without four-phonon scattering and with one isotope of each element, but is held at 0.46 W/(m K).", "By the fitted force constants, the lowest optical mode at Γ is 136 cm⁻¹, moving the atoms mostly along b, with 69% of its kinetic energy on Ta, 17% on O (12% on O1) and 14% on Al; and the lowest mode of the waves that double the cell, at q = (0, 0, 1/2), is 76 cm⁻¹, with 75% of its kinetic energy on Ta and 16% on O. A mode can be low because its atoms are heavy, so these shares needn't show which atom is held most loosely.", "A separate calculation of its harmonic spectrum, by frozen waves, found no imaginary mode at its own wavevectors.", "The remaining notes are on the crystal's structure and ground state.", "The crystal lies 40 meV per atom above another structure of this formula, a measured one (COD 9004254) in space group Pbcn."]}, "run_times": {"this_property": ["Drawing of randomly displaced supercells: 2 s on 4 vCPUs (AMD EPYC).", "r²SCAN single point, 32 runs (60 atoms): from 7 s (2×2×2 k-mesh) to 11 s (12 k-points) on 16 vCPUs (AMD EPYC), summing to 4.5 min.", "r²SCAN single point, 90 runs: from 11 s (36 atoms, 2×2×2 k-mesh) to 27 s (48 atoms, 12 k-points) on 4 vCPUs (AMD EPYC), summing to 25 min.", "r²SCAN DFPT permittivity and Born charges with their ground state (12 atoms, 96 k-points, further k-points of its own for the field's response): 10 s on 16 vCPUs (AMD EPYC).", "phono3py and FourPhonon, phonon Boltzmann transport with three-phonon scattering and randomly sampled four-phonon processes, after a fit of force constants to given forces (12 atoms, 729 three-phonon q-points): 4.5 min on 16 vCPUs (AMD EPYC).", "Together these used 4.1 vCPU-hours."]}}